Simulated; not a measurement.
{"formula": "NbCoRhPt", "space_group": "Pmmm", "property": "magnetic moments under pressure", "method": {"name": "r²SCAN, from cells of slightly less and more volume with the shape and atoms relaxed, at 0 K", "program": "dft", "known_error": "In our tests of r²SCAN on three strongly magnetic metals, the net moment's fall with pressure was within 12% of the measured one in two of them, but three times too small in YFe₂, and in 29 crystals whose d ln m/d ln V was 1 or more, another meta-GGA found no magnetic order in half, and typically differed by a factor of two in the rest."}, "notes": ["The values leave out spin–orbit coupling.", "The remaining notes are on the crystal's structure and ground state.", "r²SCAN puts the magnetic metals Cr, Fe and Co too low in energy beside many of their compounds, so one that has been made can seem unstable, most of all where that element is among its competing phases.", "r²SCAN can give a metal moments that are too large, or that the real one lacks, and can choose the wrong order."], "values": {"log_moment_slope_with_log_volume": 1.67, "hydrostatic_bulk_modulus_GPa": 244}, "structure": {"cell": {"a": 3.796, "b": 3.819, "c": 3.921}, "sites": [["Nb", "1a", 0, 0, 0], ["Co", "1d", 0.5, 0, 0.5], ["Rh", "1f", 0.5, 0.5, 0], ["Pt", "1g", 0, 0.5, 0.5]], "relaxed_in": "r²SCAN", "starting_structure": "a calculated one from the Alexandria database"}, "ground_state": {"method": "r²SCAN", "program": "dft", "energy_above_hull_meV_per_atom": 12, "magnetic_order": "antiferromagnetic"}, "notes_on_the_results": {"notes": ["With 2% less and more volume (steps of 0.02 in ln V), and the shape and atoms relaxed, in the same magnetic order, the pressure changes by +5.12 and −4.65 GPa, which is a bulk modulus of 244 GPa. Each 1% of volume changes a by 0.37%, b by 0.29% and c by 0.34%.", "The integral of the spin density's size, which is 0.49 μB per atom, changes by −3.42% when squeezed and by +3.28% when stretched, so d ln m/d ln V is 1.67."]}, "run_times": {"this_property": ["r²SCAN relaxation in a fixed cell, 6 runs (8 atoms, 800 k-points, spin-polarised, 1 step): 13 to 28 s each on 16 vCPUs, summing to 1.9 min."]}}